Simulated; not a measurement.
{"film": "NiAl", "face": "NiAl(100)", "precursor": "Ni(Me-amd)2", "co_reactants": ["Al(N(CH3)2)3", "H2"], "abbreviations": {"HMe-amd": "N,N'-dimethylacetamidine, C4H10N2", "Me-amd": "N,N'-dimethylacetamidinate, C4H9N2"}, "about": "A calculated cycle of thermal atomic layer deposition (ALD), in growth on one face of the film itself, so it says nothing of nucleation on another material. Its values are calculated, and use a measurement only where they say so. The precursor and the process may never have been tried, and volatility wasn't calculated. * marks an adsorbed species, (g) a gas and (s) a solid. Formulas show which atoms are joined, and no multiple bonds.", "caveat": "In rev-vdW-DF2's tests of this slab with Cl, CO and an adatom, a finer k-mesh than the energies' moved an energy of adsorption by up to 0.02 eV (1.4%), a wider cell (where the site was the same) by 0.007 eV (0.4%), and more held layers by 0.03 eV (1.9%), where the percentages are of those energies' mean size.", "series": ["Thermal ALD on NiAl(100) with Al(N(CH3)2)3 and then H2, in which the metal's precursor changes", "Thermal ALD on NiAl(100) from Ni(Me-amd)2, in which the co-reactant changes", "Thermal ALD from Ni(Me-amd)2 and Al(N(CH3)2)3 and then H2, in which the film or its face changes"], "conditions": "Ni(Me-amd)2 at 10 Pa for 2 s, then Al(N(CH3)2)3 at 100 Pa for 10 s, then H2 at 100 Pa for 10 s, each followed by 5 s in vacuum. Single Al(N(CH3)2)3 units are in equilibrium with larger molecules, which are taken to land as such units with no barrier.", "method": {"slab": "The slab was cut from the crystal at rev-vdW-DF2's lattice (a = 2.881 Å), and is 8.6 Å thick, with its lowest 57% of atoms held and Al outermost. In rev-vdW-DF2 its surface energy is 26% above that of the lowest face that was tried, (110), at chemical potentials midway between those of the film's equilibria with its two neighbouring solids.", "dft": "Plane-wave PAW DFT in our DFT code. Each adsorbed fragment and each step was calculated alone on a slab about 11 to 14 Å wide. Learned potentials proposed poses and paths, and rev-vdW-DF2 gave the structures and the adsorbates' harmonic vibrations. r²SCAN+rVV10, optB88-vdW and RPBE are single points on those. optB88-vdW is close kin to rev-vdW-DF2, so their agreement shows little. RPBE has no dispersion, and can leave a molecule unbound on those structures, which acts as a false barrier to its landing, so its kinetics means little for bulky precursors.", "network": "The steps were listed by rule: the loss of each ligand, the scissions of small fragments, chosen transfers of H and of ligands, and the ways to volatile products. A step outside that list may be faster. A metal complex or silane that any of our cycles doses is taken only in the pose in which it lands, even where a step makes it on the face. Some have a form that is lower by 0.2 to about 2 eV, so such a step can be far too slow. A larger ligand breaks down only by the one or two routes that a rough search with the learned potential PET-MAD found easiest, and takes H in one order. That choice matters: for one Ru precursor, adding other cycles' carbon fragments cut the growth 7 to 600 times, and the precursor's own deposition thousands of times. The co-reactant by itself runs on all this cycle's steps, which depend on the precursor's ligands, so its own deposit, and whether growth counts as self-limited, can differ greatly between cycles on one face.", "rates": "Harmonic transition-state theory, on the adsorbates' own modes less a saddle's lowest, with those under 50 cm⁻¹ raised to that, and ideal gases with their full entropy. There's no tunnelling, and equivalent paths count once. Diffusion and a molecule's landing in its adsorbed state are assumed to have no barrier. An atom joins or leaves a solid, with no barrier, as a bare adatom. On a flat face a lone one usually lies well above the solid, so the last ligand may leave more easily at a real step or island. A metal atom can also do so with one of the face's O, as at a kink, and in a further run with one halogen. Either can give etching, which may or may not be real. Where DFT's layers of a compound film's own elements, or of Al or Zn, gather into islands, atoms also pass straight between those and the solids, which can speed etching as well as growth, though a step's values are a lone adatom's. Other atoms first have to leave theirs.", "simulation": "Our own mean-field rate equations, with 15 sites a nm² and nothing fitted to measurements, ran from the clean face for up to 100 cycles. Residues can go on building up for thousands, so even a growth that isn't marked as still changing may later fall, or stop. By-products never return, one with a metal, Si or B but no C or H leaves no faster than its vapour pressure in that functional allows (where it isn't also a reactant, and the calculated solids and 100 Pa of O2 can make it up; RPBE's is often many powers of ten above the others', and can give false etching), and the face keeps its structure. In a cycle, residues stay on top and block the face, and a solid that their chemical potentials favour is only noted. The precursor was also run by itself, on the steps that all its cycles on this face share, and once more with its metal's carbides, nitrides, oxides and phosphides free to grow and one atomic layer of the film within reach. Any carbon of its own can also become graphite, with no barrier, in a third such run, and in no other. In those three its own O, and its N except on a nitride, are crowded as its other fragments are. No other solid has a surface of its own, so the model can miss the growth of an oxide that ends a real window. The cycles ended sooner only where they repeated exactly, or were very slow to integrate. Any others are marked as still changing if their deposit varied by over 5% plus 0.005 atoms a nm² in the last 30, unless they swing. A swing's mean can depend on the time steps. The metal and each calculated compound of the film's two elements can grow, with no barrier to nucleation or to mixing, though a bare metal atom reaches a compound only through its pure solid, and one atomic layer of the earlier film can react in each cycle, or in the whole of a reactant's run by itself. Many windows rest on that depth. Bare foreign adatoms that are under 1e-20 a site name no solid, unless the face also holds islands of them, or bare carbon chains.", "crowding": "A fragment's binding weakens as in DFT's layers of it, or of one with the same two or more atoms other than H, and steeply beyond the densest, which a small cell can make too sharp for a large ligand. Any other, and NH3, is raised by the layer's spreading pressure times its van der Waals footprint, and if it's volatile by at most its binding. Any attraction in DFT's layers is left out, unless single atoms gather into islands. A gas with a calculated vapour pressure counts as volatile above 1e-4 Pa, a sharp switch that can itself start or stop the growth. Only this cycle's own layers lend their curves, so another cycle on this face may crowd the same fragment differently. A molecule that may lie on top of the layer takes almost no room, so one that evaporates slowly can pile up past a layer. A metal complex's saddle is raised as its reactants are, and any other by the mean of its two sides. There are no hydrogen bonds between unlike species, so NH3 and H2O are hindered too much. In 5678 of our rev-vdW-DF2 calculations of a fragment or a saddle in a layer of another, made after this rule was chosen, the mean rise was 0.52 eV, and 0.80 eV by this rule, whose mean error was 0.50 eV (77% of the rises' mean size). 40% of those layers were of O, CO, Cl or F, and 75% on pure metals. A full layer can jam, since a step's products need their whole size in it, which can give a false lack of growth. Growth can be very sensitive to those sizes: making one residue 7% smaller cut one cycle's a hundredfold, and giving fragments that differ only in H their own sizes, in place of one, moved some onsets by over 200 K, in several functionals alike. The model also assumes that H crowds only H, that bare metal atoms crowd only each other, that a co-reactant's own O, N, halogen, Si, B, Al or Zn species crowd only each other (but for O beside a halide or oxide precursor), and that all the rest crowd each other. In DFT's layers those groups do crowd each other. The assumption stands in for a real layer's defects and for reactions on top of it, so the groups' amounts can add up to more than a real face holds. One further run has a single group. Where a layer was calculated in two cells, and its lone fragment binds more strongly in the wider one than in the narrower, that gain is left out, as is any smaller repulsion."}, "checks_against_measurements": ["This model missed our pass mark against published processes (70% of each outcome right, and temperatures within 50 K, better than guessing their median and 75% in order). So did an earlier version, whose cases guided its changes. It ran at its own doses, on flat faces, and is fitted to no case, but wasn't built blind to any. Growth counted, self-limited or not, at any temperature that the paper tried, unless one foreign solid stayed favoured. The figures are rev-vdW-DF2's. Its new cases are too few for a pass. Of 6 processes that grew the metal, it grew it in 3, but all of those are just old cases with one more dose. In 6 that grew an oxide or a nitride, it grew no metal, but nothing else either. Many of the published ones are only upper bounds, and one is disputed. On the old cases, which are no test of the changes, it grew the metal in 19 of the 24 that did (RPBE in 4, and rev-vdW-DF2 in 2 if every adsorbate crowds every other), and wrongly in 3 of the 11 that didn't. It was off by 78 K (16%; +58 K) in 18 lowest reported temperatures of growth, against 47 K for guessing, and by 267 K (50%; +255 K) in 8 of decomposition, or 126 K (24%; +37 K) with graphite, against 86 K. Temperatures outside 50 to 650 °C count as those ends, and without graphite 9 of the 15 precursors didn't decompose below 650 °C. Most of the processes that grew the metal burn the ligands of Ru, Rh or Ir, and none confirms the model's growth from a chloride, or of a silicide or an aluminide.", "The model also missed our pass mark on published processes for Co, Cu, Ni, Pt, W and four nitrides, with no silicide or aluminide among them. They were listed beforehand, but the model was then changed after runs on closely related cycles, and a few weren't calculated. In rev-vdW-DF2 it grew the metal in 13 of 15 that did (7 if every adsorbate crowds every other, and 4 in RPBE), though two of those were only a Cu precursor's own decomposition. The count stayed at 13 until more of nitrogen's steps were added, which made it 14, but that came after these results had been seen, so the gain is no test. It grew the metal in just 2 of 12 more that had been set aside as poorer tests. It grew a conducting nitride in 2 of 10 that did, and only from 450 °C. Of 28 that gave an oxide, another nitride or nothing, it wrongly grew the conductor in 11 (4 with that crowding), and nothing in 14. With O₂ or O₃ as the only co-reactant, all 12 processes of Co, Cu, Ni and W really gave oxides, but it gave the metal in 7. It was off by a mean 122 K (23% of the absolute temperature; +89 K with its sign) in 11 lowest reported temperatures of growth, most of all on the nitrides, against 79 K for guessing their median. In 11 temperatures of decomposition, many only bounds and none on Cu or Ni, it was off by 264 K (51%; +264 K), or 135 K (26%; +84 K) with graphite, against 66 K. Those figures count as 650 °C the 2 that didn't grow below that, and the 7 that didn't decompose (1 with graphite).", "Against the tabulated enthalpies of 26 whole reactions of 12 precursors (halides, carbonyls and RuO₄), for each molecule of precursor, the mean absolute error was 1.57 eV (47% of the mean size) in rev-vdW-DF2, 1.59 (47%) in r²SCAN+rVV10, 1.94 (57%) in optB88-vdW and 1.76 (52%) in RPBE. Every one was too far uphill in every method, so the methods' spread doesn't show this error. VASP repeated three of them in all but RPBE, and was a further 0.05 to 0.36 eV uphill (2% to 13% of the error). In rev-vdW-DF2, 93 differences between them of over 0.3 eV (5.1 on average) were 15% off, and 95% had the right sign. So rev-vdW-DF2 missed our pass mark (0.5 eV and 15%). For 3 that burn two precursors' ligands, the mean absolute error was 5.53 eV (8.9% of the mean size) in rev-vdW-DF2, 4.46 (7.1%) in r²SCAN+rVV10, 5.67 (9.1%) in optB88-vdW and 4.88 (7.8%) in RPBE. So rev-vdW-DF2 missed our pass mark (the same).", "Against 15 barriers of small molecules on Ru, Rh, Ir and NiAl, derived from measurements (three are those of functionals that match molecular beams, one of them RPBE), the mean absolute error was 0.41 eV (46% of the mean size) in rev-vdW-DF2, 0.50 (55%) in r²SCAN+rVV10, 0.35 (39%) in optB88-vdW and 0.16 (18%) in RPBE. On average rev-vdW-DF2 put the 7 from the gas 0.56 eV (77%) too low, the 5 splittings on the surface 0.29 eV (31%) too low and the 3 recombinations 0.28 eV (22%) too high. In rev-vdW-DF2, 29 differences between them of over 0.2 eV (0.87 on average) were 58% off, and 86% had the right sign. So rev-vdW-DF2 missed our pass mark (0.2 eV and 25%, with differences under 50% off and 85% right in sign). RPBE met it. Trends between faces are barely tested. No measured case had a halogen, a precursor or a large ligand, or was on Mo or a silicide.", "Against 9 binding energies of H, O and small molecules on Ru, Rh and Ir, derived from measurements, the mean absolute error was 0.33 eV (29% of the mean size) in rev-vdW-DF2, 0.49 (43%) in r²SCAN+rVV10, 0.33 (29%) in optB88-vdW and 0.29 (25%) in RPBE. In rev-vdW-DF2, all of them were too strong. RPBE's error is mostly that of NH₃ and two alkanes, which it binds too weakly or not at all. In rev-vdW-DF2, 7 differences between them of over 0.2 eV (0.61 on average) were 25% off, and 100% had the right sign. So rev-vdW-DF2 missed our pass mark (0.2 eV and 25%, with differences under 50% off and 85% right in sign). Trends between faces are barely tested. No measured case had a halogen, a precursor or a large ligand, or was on Mo or a compound."], "this_network": {"fragments": 69, "steps": {"with a saddle": 104, "with no saddle on their lowest proposed path": 1, "with an estimated top": 1}, "layers": 15}, "how_steps_are_given": "Each functional's list is the reaction energy and the barrier (electronic, in eV), and log10 of the rate constant per second at 200, 300 and 400 °C. All are for the bare face, and count from reactants that lie apart, so crowding changes them. A rate is the constant times each reactant's coverage, and a landing's is for one site at its dose's pressure. The bonds and the prefactor are rev-vdW-DF2's, and the prefactor goes with the electronic barrier at 300 °C. The lists of fastest steps rank only scissions, chosen transfers and desorption, and not additions or most other reverse steps, which may be faster.", "cycle": {"simulation": "rev-vdW-DF2's at 50 °C", "outcome": "unlimited growth, off the film's composition, with solid C favoured", "its last cycle's balance for each Ni atom, to two figures, without traces but with side reactions, which an endless supply of gas can make huge": "Ni(Me-amd)2(g) + 0.053 [Al(N(CH3)2)3]2(g) → Ni(s) + 0.11 Al(N(CH3)2)2(Me-amd)(g) + 1.9 CH3CHNCH3(g) + 0.11 CH3NCH2(g) + 1.9 HCN(g) + H2(g)", "doubt": "For its gases to leave at 50 °C, the model's crowding has to weaken their binding: CH3CHNCH3's by at least 1.2 eV and HCN's by at least 1.2 eV. On a real face they may stay, or react in another way.", "route": "One closed route along that cycle's net flows, for one unit of Ni. Others run beside it, so its net reaction needn't be the balance. On balance this route takes up no Al(N(CH3)2)3 and H2.", "net": {"reaction": "Ni(Me-amd)2(g) → Ni(s) + 2 CH3CHNCH3(g) + 2 HCN(g) + H2(g)", "electronic energy, and free energy at 200, 300 and 400 °C with each gas at 1 bar, in eV": {"rev-vdW-DF2": [2.9, -0.43, -1.02, -1.61], "r²SCAN+rVV10": [3.29, -0.03, -0.63, -1.22], "optB88-vdW": [2.8, -0.52, -1.12, -1.7], "RPBE": [1.92, -1.4, -2.0, -2.59]}, "agreement": "The functionals agree on the sign at 300 °C, where they differ by up to 1.37 eV, or 115% of its mean size.", "by_other_methods": {"about": "Enthalpy at 298 K, partly from measurement. The gases and the solid's free atoms are in each method, in Gaussians, with rev-vdW-DF2's vibrations. It has no spin–orbit coupling, whose lowering of a heavy atom would put deposition further downhill. No rate or simulation uses it. Against the tabulated enthalpies of 12 reductions of gaseous halides and oxides by H₂, the mean absolute error was 0.46 eV (20% of the mean size) in ωB97M-V, 0.55 (23%) in ωB97M(2) and 0.35 (15%) in CCSD(T). So ωB97M-V missed our pass mark (0.5 eV and 15%). On the 26 reactions by which the slabs' methods were checked, the mean absolute error was 0.72 eV (21% of the mean size) in ωB97M-V, 0.85 (25%) in ωB97M(2) and 0.32 (9.4%) in CCSD(T). On the 3 that burn ligands, the mean absolute error was 1.68 eV (2.7% of the mean size) in ωB97M-V, 1.68 (2.7%) in ωB97M(2) and 0.32 (2.1%) in CCSD(T) (on the 1 that gave a value). No scored case had Rh or Ir. The double hybrid ωB97M(2) can break down on Ni and Co complexes: it gives 4.0 eV for Ni(CO)4 → Ni + 4 CO, over twice CCSD(T)'s 1.9. No scored case had Co.", "enthalpy_at_25_°C_eV": {"CCSD(T)": 2.19, "ωB97M-V": 1.89, "ωB97M(2)": 2.66}}}, "doses": [{"dose": "Ni(Me-amd)2", "sum": "Ni(Me-amd)2(g) → Ni(s) + 2 CH3CHNCH3(g) + 2 HCN(g) + H2(g)", "steps": [{"step": "Ni(Me-amd)2(g) → Ni(Me-amd)2*", "rev-vdW-DF2": [0.0, 3.7, 3.7, 3.7], "r²SCAN+rVV10": [-6.67, 0.0, 3.7, 3.7, 3.7], "optB88-vdW": [-6.45, 0.0, 3.7, 3.7, 3.7], "RPBE": [-3.64, 0.0, 3.7, 3.7, 3.7]}, {"step": "Ni(Me-amd)2* → Ni(Me-amd)* + Me-amd*", "rev-vdW-DF2": [10.8, 11.1, 11.4], "r²SCAN+rVV10": [-0.75, 0.27, 10.3, 10.7, 11.0], "optB88-vdW": [-1.07, 0.2, 11.0, 11.3, 11.5], "RPBE": [-0.96, 0.33, 9.7, 10.2, 10.5], "bonds_at_the_saddle": "Ni–C 2.43 Å", "log10_prefactor": 13.1}, {"step": "Ni(Me-amd)* → Ni(CH3NC(CH3)NCH2)* + H*", "rev-vdW-DF2": [-0.15, 7.9, 8.8, 9.5], "r²SCAN+rVV10": [-0.19, 0.5, 9.0, 9.7, 10.2], "optB88-vdW": [-0.19, 0.67, 7.2, 8.2, 8.9], "RPBE": [-0.29, 7.2, 8.2, 9.0], "bonds_at_the_saddle": "C–H 1.61 Å", "log10_prefactor": 14.0}, {"step": "Ni(CH3NC(CH3)NCH2)* → Ni* + CH3NC(CH3)NCH2*", "rev-vdW-DF2": [-0.29, 0.83, 4.5, 5.9, 6.9], "r²SCAN+rVV10": [-0.19, 0.96, 3.1, 4.7, 5.9], "optB88-vdW": [-0.33, 0.82, 4.6, 6.0, 7.0], "RPBE": [-0.46, 0.96, 3.0, 4.7, 5.9], "bonds_at_the_saddle": "Ni–C 2.70 Å", "log10_prefactor": 13.2}, {"step": "Ni* → Ni(s)", "reaction_energy_eV": {"rev-vdW-DF2": 0.21, "r²SCAN+rVV10": -0.05, "optB88-vdW": 0.28, "RPBE": 0.38}}, {"step": "Me-amd* → CH3CNCH3* + CH3N*", "times": "2", "rev-vdW-DF2": [-0.27, 0.28, 10.9, 11.4, 11.7], "r²SCAN+rVV10": [-0.2, 0.25, 11.2, 11.6, 11.9], "optB88-vdW": [-0.37, 0.26, 11.1, 11.5, 11.8], "RPBE": [-0.44, 0.2, 11.7, 12.1, 12.3], "bonds_at_the_saddle": "N–C 1.98 Å", "log10_prefactor": 13.8}, {"step": "CH3N* → CH2N* + H*", "times": "2", "rev-vdW-DF2": [-0.05, 0.36, 10.2, 10.7, 11.0], "r²SCAN+rVV10": [-0.11, 0.28, 11.1, 11.4, 11.6], "optB88-vdW": [-0.06, 0.41, 9.7, 10.2, 10.6], "RPBE": [0.09, 0.45, 9.3, 9.9, 10.3], "bonds_at_the_saddle": "C–H 1.63 Å", "log10_prefactor": 13.8}, {"step": "CH2N* → HCN* + H*", "times": "2", "rev-vdW-DF2": [0.68, 7.3, 8.3, 9.1], "r²SCAN+rVV10": [0.67, 7.4, 8.4, 9.1], "optB88-vdW": [-0.27, 0.67, 7.4, 8.4, 9.2], "RPBE": [-0.11, 0.72, 6.9, 8.0, 8.8], "bonds_at_the_saddle": "C–H 1.96 Å", "log10_prefactor": 14.3}, {"step": "CH3NC(CH3)NCH2* + H* → Me-amd*", "rev-vdW-DF2": [0.91, 2.9, 4.5, 5.6], "r²SCAN+rVV10": [0.31, 0.98, 2.1, 3.8, 5.1], "optB88-vdW": [0.21, 2.4, 4.1, 5.3], "RPBE": [0.39, 1.14, 0.4, 2.5, 3.9], "bonds_at_the_saddle": "C–H 1.66 Å", "log10_prefactor": 12.5}, {"step": "CH3CNCH3* + H* → CH3CHNCH3*", "times": "2", "rev-vdW-DF2": [0.19, 0.71, 5.8, 7.2, 8.1], "r²SCAN+rVV10": [0.14, 0.7, 5.9, 7.2, 8.2], "optB88-vdW": [0.25, 0.78, 5.1, 6.5, 7.6], "RPBE": [0.17, 0.61, 6.9, 8.0, 8.8], "bonds_at_the_saddle": "C–H 1.49 Å", "log10_prefactor": 13.4}, {"step": "CH3CHNCH3* → CH3CHNCH3(g)", "times": "2", "rev-vdW-DF2": [2.46, 2.46, -7.3, -2.9, 0.2], "r²SCAN+rVV10": [2.66, 2.66, -9.4, -4.6, -1.3], "optB88-vdW": [2.55, 2.55, -8.3, -3.7, -0.5], "RPBE": [1.4, 1.4, 3.9, 6.4, 8.1], "log10_prefactor": 18.7}, {"step": "HCN* → HCN(g)", "times": "2", "rev-vdW-DF2": [2.45, 2.45, -8.5, -4.0, -0.9], "r²SCAN+rVV10": [2.57, 2.57, -9.7, -5.0, -1.7], "optB88-vdW": [2.52, 2.52, -9.2, -4.6, -1.4], "RPBE": [1.72, 1.72, -0.7, 2.5, 4.6], "log10_prefactor": 17.5}, {"step": "2 H* → H2*", "rev-vdW-DF2": [1.0, 1.2, 0.7, 2.9, 4.5], "r²SCAN+rVV10": [1.13, 1.35, -0.9, 1.6, 3.4], "optB88-vdW": [1.07, 1.28, -0.2, 2.2, 3.9], "RPBE": [0.84, 1.16, 1.1, 3.3, 4.8], "bonds_at_the_saddle": "H–H 0.83 Å", "log10_prefactor": 13.5}, {"step": "H2* → H2(g)", "rev-vdW-DF2": [0.04, 0.04, 11.3, 11.2, 11.1], "r²SCAN+rVV10": [0.03, 0.03, 11.4, 11.3, 11.2], "optB88-vdW": [0.05, 0.05, 11.2, 11.1, 11.0], "RPBE": [0.0, 0.0, 11.7, 11.5, 11.4], "log10_prefactor": 11.5}]}]}, "competing_reactions": {"fastest_steps_of_each_reactant_and_ligand": {"Ni(Me-amd)2*": [{"step": "Ni(Me-amd)2* → Ni(Me-amd)* + Me-amd*", "values": "as above"}, {"step": "Ni(Me-amd)2* → Ni(CH3NC(CH3)NCH2)(Me-amd)* + H*", "rev-vdW-DF2": [4.2, 5.6, 6.7], "r²SCAN+rVV10": [-0.57, 1.0, 3.6, 5.1, 6.2], "optB88-vdW": [-0.7, 0.92, 4.5, 5.9, 6.9], "RPBE": [-0.67, 1.15, 2.1, 3.9, 5.2], "bonds_at_the_saddle": "C–H 1.63 Å", "log10_prefactor": 14.0}, {"step": "Ni(Me-amd)2* + H* → Ni(Me-amd)* + HMe-amd*", "rev-vdW-DF2": [-3.8, -0.9, 1.2], "r²SCAN+rVV10": [-0.56, 1.57, -4.0, -1.1, 1.0], "optB88-vdW": [-0.65, 1.66, -5.0, -1.8, 0.4], "RPBE": [-0.7, 1.58, -4.1, -1.1, 0.9], "bonds_at_the_saddle": "Ni–N 2.03 Å, N–H 1.45 Å", "log10_prefactor": 12.8}, {"step": "Ni(Me-amd)2* → Ni(Me-amd)2(g)", "rev-vdW-DF2": [-43.5, -31.8, -23.6], "r²SCAN+rVV10": [6.67, 6.67, -47.2, -34.9, -26.3], "optB88-vdW": [6.45, 6.45, -44.8, -32.9, -24.6], "RPBE": [3.64, 3.64, -15.0, -8.3, -3.6], "log10_prefactor": 23.8}], "Al(N(CH3)2)3*": [{"step": "Al(N(CH3)2)3* → Al(N(CH3)2)2* + N(CH3)2*", "rev-vdW-DF2": [-0.37, 6.6, 7.8, 8.6], "r²SCAN+rVV10": [-0.41, 0.74, 5.7, 7.1, 8.0], "optB88-vdW": [-0.26, 6.6, 7.8, 8.6], "RPBE": [-0.29, 0.54, 7.8, 8.8, 9.5], "bonds_at_the_saddle": "Al–N 3.28 Å", "log10_prefactor": 13.6}, {"step": "Al(N(CH3)2)3* → Al(N(CH3)2)3(g)", "rev-vdW-DF2": [3.4, 3.4, -16.4, -10.2, -5.9], "r²SCAN+rVV10": [3.63, 3.63, -18.8, -12.2, -7.6], "optB88-vdW": [3.52, 3.52, -17.6, -11.2, -6.8], "RPBE": [1.72, 1.72, 1.5, 4.6, 6.7], "log10_prefactor": 19.7}], "H2*": [{"step": "H2* → H2(g)", "values": "as above"}, {"step": "H2* → 2 H*", "rev-vdW-DF2": [-1.0, 0.2, 8.2, 8.5, 8.6], "r²SCAN+rVV10": [-1.13, 7.9, 8.3, 8.5], "optB88-vdW": [-1.07, 8.0, 8.3, 8.5], "RPBE": [-0.84, 0.32, 6.9, 7.4, 7.7], "bonds_at_the_saddle": "H–H 0.83 Å", "log10_prefactor": 10.2}], "Me-amd*": [{"step": "Me-amd* → CH3CNCH3* + CH3N*", "values": "as above"}, {"step": "Me-amd* → CH3NC(CH3)NCH2* + H*", "rev-vdW-DF2": [0.69, 6.8, 7.8, 8.6], "r²SCAN+rVV10": [-0.31, 0.67, 6.9, 7.9, 8.7], "optB88-vdW": [-0.21, 0.74, 6.3, 7.4, 8.2], "RPBE": [-0.39, 0.75, 6.1, 7.3, 8.1], "bonds_at_the_saddle": "C–H 1.66 Å", "log10_prefactor": 13.9}], "N(CH3)2*": [{"step": "N(CH3)2* → CH3NCH2* + H*", "rev-vdW-DF2": [-0.5, 0.85, 5.6, 7.0, 7.9], "r²SCAN+rVV10": [-0.53, 0.9, 5.0, 6.5, 7.5], "optB88-vdW": [-0.57, 0.83, 5.8, 7.1, 8.1], "RPBE": [-0.38, 0.82, 5.9, 7.2, 8.1], "bonds_at_the_saddle": "C–H 1.85 Å", "log10_prefactor": 14.4}]}, "the_precursor_alone": {"about": "One dose and purge of the precursor on the clean face at 400 °C, in rev-vdW-DF2's simulation.", "gases_given_off_less_taken_up_per_nm2": {"HCN(g)": 1100, "CH3CHNCH3(g)": 1100, "H2(g)": 910, "Ni(Me-amd)2(g)": -900, "CH3NC(CH3)NCH2(g)": 670, "CH3(g)": 0.16, "CH4(g)": 0.075}, "left_on_each_nm2": {"Ni*": 12, "CHCN*": 3.6, "C*": 3.2, "Al(Me-amd)*": 0.42, "N*": 0.056}, "doubt": "For its gases to leave at 400 °C, the model's crowding has to weaken their binding: CH3NC(CH3)NCH2's by at least 1.4 eV. On a real face they may stay, or react in another way.", "one_of_its_routes": "Ni(Me-amd)2(g) → Ni(s) + CH3NC(CH3)NCH2(g) + CH3CHNCH3(g) + HCN(g) + H2(g)", "steps": [{"step": "Ni(Me-amd)2(g) → Ni(Me-amd)2*", "values": "as above"}, {"step": "Ni(Me-amd)2* → Ni(Me-amd)* + Me-amd*", "values": "as above"}, {"step": "Ni(Me-amd)* → Ni(CH3NC(CH3)NCH2)* + H*", "values": "as above"}, {"step": "Ni(CH3NC(CH3)NCH2)* → Ni* + CH3NC(CH3)NCH2*", "values": "as above"}, {"step": "Me-amd* → CH3CNCH3* + CH3N*", "values": "as above"}, {"step": "CH3NC(CH3)NCH2* → CH3NC(CH3)NCH2(g)", "rev-vdW-DF2": [4.25, 4.25, -24.7, -17.0, -11.6], "r²SCAN+rVV10": [4.57, 4.57, -28.1, -19.8, -14.0], "optB88-vdW": [4.35, 4.35, -25.7, -17.8, -12.3], "RPBE": [3.0, 3.0, -11.4, -6.0, -2.2], "log10_prefactor": 20.4}, {"step": "CH3N* → CH2N* + H*", "values": "as above"}, {"step": "CH2N* → HCN* + H*", "values": "as above"}, {"step": "CH3CNCH3* + H* → CH3CHNCH3*", "values": "as above"}, {"step": "CH3CHNCH3* → CH3CHNCH3(g)", "values": "as above"}, {"step": "HCN* → HCN(g)", "values": "as above"}, {"step": "2 H* → H2*", "values": "as above"}, {"step": "H2* → H2(g)", "values": "as above"}, {"step": "Ni* → Ni(s)", "values": "as above"}]}, "by_thermodynamics": {"about": "Each reactant's most favourable overall reaction by itself or with the film, whatever its rate, among the calculated solids and this network's gases, by rev-vdW-DF2's free energy at 300 °C.", "Ni(Me-amd)2": {"reaction": "23/2 NiAl(s) + Ni(Me-amd)2(g) → 5/2 Ni5Al3(s) + 4 AlN(s) + 7/2 C(s) + 9/2 CH4(g)", "electronic energy, and free energy at 200, 300 and 400 °C with each gas at 1 bar, in eV": {"rev-vdW-DF2": [-12.3, -13.9, -14.15, -14.4], "r²SCAN+rVV10": [-12.71, -14.31, -14.57, -14.81], "optB88-vdW": [-13.36, -14.96, -15.22, -15.46], "RPBE": [-10.34, -11.93, -12.19, -12.44]}, "agreement": "The functionals agree on the sign at 300 °C, where they differ by up to 3.03 eV, or 22% of its mean size."}, "Al(N(CH3)2)3": {"reaction": "10 NiAl(s) + [Al(N(CH3)2)3]2(g) → 2 Ni5Al3(s) + 6 AlN(s) + 3 C(s) + 9 CH4(g)", "electronic energy, and free energy at 200, 300 and 400 °C with each gas at 1 bar, in eV": {"rev-vdW-DF2": [-14.63, -19.82, -20.74, -21.63], "r²SCAN+rVV10": [-15.45, -20.65, -21.56, -22.46], "optB88-vdW": [-15.64, -20.83, -21.74, -22.64], "RPBE": [-13.9, -19.09, -20.0, -20.9]}, "agreement": "The functionals agree on the sign at 300 °C, where they differ by up to 1.74 eV, or 8% of its mean size."}, "H2": "none"}, "decomposition_in_the_gas": {"method": "Single points in Gaussian bases in our DFT code, on PBE0-D3(BJ) structures, for the single steps that a search with the learned potential OrbMol-v2 found likeliest. Saddles have transition-state theory's rates, and bonds that break without one a ceiling, from rejoining at every collision. The rates are for 10 Pa of the vapour in 100 Pa of N2, and are forward ones alone, so less is lost where the products rejoin. Surfaces, chains and routes of several steps aren't counted, and can be far faster. Against 5 measured rates of silanes' and aluminium alkyls' eliminations at high pressure, the rates were off by a mean factor of 18.1 in ωB97M-V, 19.8 in PBE0-D3(BJ) and 86.0 in r²SCAN-D4. As free-energy barriers, in ωB97M-V, 8 differences between them of over 0.2 eV (0.68 on average) were 29% off, and 100% had the right sign. So ωB97M-V missed our pass mark (tenfold, with differences under 50% off and 85% right in sign). No transition metal's rate was checked, nor the slowing at low pressure. These rates aren't in the simulation.", "Ni(Me-amd)2": {"fastest_at_400_°C": "Ni(Me-amd)2 → NiH(Me-amd) + CH3NC(CH3)NCH2", "doubts": ["Some of these results are doubtful; see the notes after them."], "log10 of a ceiling on the calculated channels' forward rate per second at 200, 300 and 400 °C": {"ωB97M-V": [-7.4, -2.3, 1.3], "PBE0-D3(BJ)": [-8.8, -3.4, 0.4], "r²SCAN-D4": [-7.5, -3.5, -0.3], "ωB97M(2)": [-10.5, -4.7, -1.8], "CCSD(T)": [-9.3, -5.1, -1.8]}, "notes_on_the_results": {"doubts": ["The fastest channel, Ni(Me-amd)2 → NiH(Me-amd) + CH3NC(CH3)NCH2, needs a change of spin, so its real rate may be lower by many powers of ten.", "ωB97M-V's energy of Ni(Me-amd)2 → NiH(Me-amd) + CH3NC(CH3)NCH2 is 43 kJ/mol below CCSD(T)'s 326 (both electronic), so the main value is unsure.", "The energy of Ni(Me-amd)2 → NiH(Me-amd) + CH3NC(CH3)NCH2 by ωB97M(2) lies 43 kJ/mol outside the other functionals' 283 to 305 (all electronic). Either side may be wrong."]}}, "Al(N(CH3)2)3": {"fastest_at_400_°C": "Al(N(CH3)2)3 → AlH(N(CH3)2)2 + CH3NCH2", "doubts": ["These are the rates of the route through single Al(N(CH3)2)3 alone, and neither the vapour's rate nor a ceiling on it: at 300 °C it's mostly oligomers, which may decompose far faster by themselves.", "Some of these results are doubtful; see the notes after them."], "log10 of the calculated channels' forward rate per second at 200, 300 and 400 °C": {"ωB97M-V": [-10.5, -5.0, -1.2], "PBE0-D3(BJ)": [-9.6, -4.3, -0.5], "r²SCAN-D4": [-8.3, -3.2, 0.4], "ωB97M(2)": [-10.5, -5.0, -1.2], "CCSD(T)": [-10.8, -5.3, -1.4]}, "notes_on_the_results": {"doubts": ["The splitting of Al2(N(CH3)2)6 isn't counted as decomposition. In ωB97M-V, under 0.1% of the formula units in 10 Pa are single Al(N(CH3)2)3 at 100 °C, and 16.8% at 400 °C. The total lacks their reactions with each other, and the oligomers' own channels."]}}, "H2": {"fastest_at_400_°C": "H2 → 2 H", "log10 of a ceiling on the calculated channels' forward rate per second at 200, 300 and 400 °C": {"ωB97M-V": [-39.8, -31.6, -25.8], "PBE0-D3(BJ)": [-38.0, -30.1, -24.5], "r²SCAN-D4": [-39.4, -31.3, -25.6], "ωB97M(2)": [-39.8, -31.6, -25.8], "CCSD(T)": [-40.2, -31.9, -26.1]}}}}, "simulated_growth": {"about": "Simulated every 25 °C. Growth is the metal's atoms a nm² in the last cycle, and counts from 0.15. It's unlimited, as in chemical vapour deposition, if it's over 30 or if a dose of the precursor by itself still deposits over a quarter as much after 200 to 1,900 s of it, on the shared steps, which lack any traps or routes that this cycle's add. That deposit may then still be changing, by tenfold or more. What one reactant deposits otherwise is named at about that share, and etching is a net loss of the metal. Such rates assume an endless supply of gas. Self-limited growth needn't be saturated, since the cycle may clear the residues that stop a reactant by itself. A window is where growth is self-limited, the metal's share of the deposit is within 9 at.% of the film's, the precursor doesn't go on depositing with its residues, and no foreign solid is named. One is named only if it's favoured at the end of every dose (in unlimited growth, of the precursor's), among the elements and the incomplete set of compounds, nearly all binary, that were calculated. The face also has to hold over one atom a nm² of each of its foreign elements, even if only in whole ligands, so a solid may be favoured within a window too. Of several, the one that gains most for each of its atoms is named, though another may be more stable. Where the cycles swing, and no solid passes that test in all of them, one that passes it in over half of them is named. Wherever growth passed those tests as self-limited, up to five cycles were also run with the precursor's dose 100 times as long, and likewise with that of any co-reactant with Al or Zn. The precursor's part of a deposit is its metal, and that co-reactant's is all the rest. Unless that part was then under 4.5 atoms a nm², or under 7.5 times the usual growth, whole runs followed with the dose 10 and 100 times as long, and one that swings gives its mean. A rise from one length to the next is steep if each usual dose's length adds over 0.15 atoms a nm², and over a quarter of the usual growth. Growth doesn't count as self-limited where that part passes 45 atoms a nm² (80 for the precursor on a metal, with a co-reactant of Si or B, or with one of Al or Zn where the precursor alone deposits under 0.15) with or after a steep rise, even if it then levels off. Where the hundredfold dose gave under 45, but over 13.5 and over 22.5 times the usual growth, a dose 1,000 times as long was run too, which counts only if its own rise is steep. All those runs start from the clean face, which a longer dose can poison sooner, so a rise can be missed. The amounts are given up to 400 °C, and not for the further runs. All four functionals put every checked deposition from a halide, a carbonyl or RuO4 too far uphill, by about half of its enthalpy's mean size, so a lack of growth, or etching, may be false even where they agree.", "doubt": "Any metal from the precursor by itself grows at this compound face's rates, though it would soon cover the face, so such growth may be false. As the precursor lands, a ligand already lets go of much of its hold on the metal, so its binding includes that, and its first barriers aren't those of the whole molecule. Whether a search finds such a form is partly chance, and can make similar precursors' binding differ by over 2 eV. The precursor's carbon has no sink in the model's main runs, so any that stays shuts the face, and limits the growth by assumption. A lack of deposition by the precursor alone, or a window's upper end, is therefore no sign that it's stable. In the other limit, if its carbon can also become graphite with no barrier, which may be too easy, the precursor alone first goes on depositing at 50 °C in rev-vdW-DF2. Only bare C atoms and chains become graphite, so any other fragments can jam the face, and delay that by over 100 K. Growth counts as self-limited at 300 °C in r²SCAN+rVV10; 400 to 425 °C in optB88-vdW, though it's unlimited at a lower temperature. Only thresholds tell the two apart, so it may still rise in step with the dose. Near or below the simulated amounts of NH* and N*, DFT's layers rebuild the face or react, so their saturation is unsure, and a real face may go on reacting.", "rev-vdW-DF2": {"°C": [100, 200, 250, 300, 400], "Ni in a cycle": [8000, 360, 35], "Al in a cycle": [0, 0, 0, 0, 4.9], "Ni from the precursor alone, with no sink for its carbon": [0, 0, 0.32], "the same if its residues can form solids": [0.022, 0.021, 0.19], "Ni from the precursor alone, if its residues can form solids, and its carbon graphite, with no barrier": [0.022, 0.021, 0.19], "atoms from Al(N(CH3)2)3 alone, in one dose after a long exposure of the clean face": [0, 0.022, 0.99, -0.0052, 0, 3.2, 31], "still_changing_in_the_last_cycle": "175 to 250 and 325 to 375 °C"}, "r²SCAN+rVV10": {"°C": [100, 200, 250, 300, 400], "Ni in a cycle": [1.0], "Al in a cycle": [0, 0, 0, 0, 0, 0, 1.6], "Ni from the precursor alone, with no sink for its carbon": [0.024, 0.0054, 0.0076], "the same if its residues can form solids": [0.02, 0.018, 0.0056], "Ni from the precursor alone, if its residues can form solids, and its carbon graphite, with no barrier": [0.02, 0.018, 0.0056], "atoms from Al(N(CH3)2)3 alone, in one dose after a long exposure of the clean face": [0, 0.017, 0.14, 0.13, 13, 76], "atoms a nm² in a cycle with longer doses of Ni(Me-amd)2": {"300 °C": {"times as long": [1, 100], "Ni": [8.2]}}, "still_changing_in_the_last_cycle": "50 to 75, 125 and 175 to 300 °C", "earlier_cycles_that_did_grow_where_the_last_doesn't,_if_ten_or_more": {"75 °C": 15}, "C left in broken ligands by its first dose": [8.4]}, "optB88-vdW": {"°C": [100, 200, 250, 300, 400], "Ni in a cycle": [20000, 2400, 3.4], "Al in a cycle": [0.61, 0, 0, 0, 0, 0, 5.3], "Ni from the precursor alone, with no sink for its carbon": [0.39, 0.014, 0, 0], "the same if its residues can form solids": [0.016, 0.013, 0.023], "Ni from the precursor alone, if its residues can form solids, and its carbon graphite, with no barrier": [220, 0.016, 0.017, 0.37], "atoms a nm² in a cycle with longer doses of Ni(Me-amd)2": {"375 °C, where a longer dose's amounts are still changing": {"times as long": [1, 100, 1000], "Ni": [1.0, 3.7, 29, 300], "Al": [1.6, 5.6, 43, 0]}, "400 °C, where a longer dose's amounts are still changing": {"times as long": [1, 100], "Ni": [3.4, 53], "Al": [5.3, 7.7, 80]}}, "atoms a nm² in a cycle with longer doses of Al(N(CH3)2)3": {"375 °C": {"times as long": [1, 100], "Ni": [1.0, 1.1, 1.3], "Al": [1.6, 1.8]}}, "where_the_layer_swings_from_cycle_to_cycle_so_that_the_last_ones'_mean_is_given": "525 to 550 °C", "C left in broken ligands by its first dose": [6.6]}, "RPBE": {"outcomes": {"50 °C": "no growth of NiAl, with solid C favoured", "75 to 100 °C": "unlimited growth, off the film's composition, with solid C favoured", "125 to 150 °C": "unlimited growth, with solid C favoured", "175 to 550 °C": "unlimited growth, off the film's composition, with solid C favoured", "575 °C": "unlimited growth, off the film's composition, with solid C favoured; a dose converts or removes nearly all of the main solid within reach, so the amounts may depend on that assumed depth; the precursor by itself deposits more if its residues can form Ni3C (which is unstable to its elements at 300 °C, and so stands for an impure film)", "600 to 650 °C": "unlimited growth, off the film's composition, with solid C favoured; a dose converts or removes nearly all of the main solid within reach, so the amounts may depend on that assumed depth; the co-reactant by itself, from the clean face, goes on depositing its own metal; the precursor by itself deposits more if its residues can form Ni3C (which is unstable to its elements at 300 °C, and so stands for an impure film)"}, "°C": [100, 200, 250, 300, 400], "Ni in a cycle": [26, 80, 130000, 130000], "Al in a cycle": [0.04, 29, 2.2, 0, 0, 18], "Ni from the precursor alone, with no sink for its carbon": [70, 1100, 54, 890], "Ni from the precursor alone, if its residues can form solids, and its carbon graphite, with no barrier": [70, 1100, 16], "atoms from Al(N(CH3)2)3 alone, in one dose after a long exposure of the clean face": [0, 0.03, 0.025, 0.12, 0.0062, 0.014, 0.019], "still_changing_in_the_last_cycle": "150 to 200 and 600 °C", "where_the_layer_swings_from_cycle_to_cycle_so_that_the_last_ones'_mean_is_given": "575 °C", "C left in broken ligands by its first dose": [6.3, 2.2, 2.1, 2.5, 4.6, 4.4, 3.4], "at_50_°C_where_the_cycles_give_no_growth": {"left_on_each_nm2": {"Ni*": 12, "CH3NH*": 6.7, "H*": 4.2, "Al(N(CH3)2)3*": 1.7}, "most_limiting_step": "CH2N* → HCN* + H*, in the dose and purge of Ni(Me-amd)2. Its barrier on the bare face is 0.72 eV. Made ten times faster both ways, it raises the growth a few cycles later from 0.1 to 0.24, the most of 10 tried that pile up no residue. Over the last 20 of 200 more cycles the mean growth is 0.24 with that haste, and 0.1 without."}}, "rev-vdW-DF2, if every adsorbate crowds every other": {"50 to 75 °C": "no growth of NiAl, with solid AlN favoured", "100 to 125 °C": "no growth of NiAl, with solid C favoured", "175 to 250 °C": "unlimited growth, off the film's composition, with solid C favoured", "275 to 325 °C": "self-limited growth, off the film's composition, with solid C favoured", "350 to 375 °C": "growth, off the film's composition; the co-reactant by itself, from the clean face, goes on depositing its own metal", "400 °C": "no growth of NiAl; the co-reactant by itself, from the clean face, goes on depositing its own metal", "425 °C": "growth, off the film's composition; the co-reactant by itself, from the clean face, goes on depositing its own metal", "450 to 650 °C": "unlimited growth, off the film's composition; the co-reactant by itself, from the clean face, goes on depositing its own metal"}}, "one_simulated_cycle": {"about": "Cycle 100 of rev-vdW-DF2's simulation at 50 °C, on each nm². Only the largest amounts are given.", "doses": [{"dose": "Ni(Me-amd)2", "gases_given_off_less_taken_up": {"HCN(g)": 0.28, "H2(g)": 0.18, "CH3NCH2(g)": 0.026}, "left_after_its_purge": {"Ni*": 12, "CH3NH*": 6.5, "H*": 6.0, "Al(N(CH3)2)3*": 1.5, "CHNH*": 0.25}, "change_in_solids": {"Ni(s)": 0.16}}, {"dose": "Al(N(CH3)2)3", "gases_given_off_less_taken_up": {"H2(g)": 0.19, "HCN(g)": 0.15, "CH3CHNCH3(g)": 0.13, "Al(N(CH3)2)2(Me-amd)(g)": 0.026, "[Al(N(CH3)2)3]2(g)": -0.019}, "left_after_its_purge": {"Ni*": 12, "CH3NH*": 6.5, "H*": 5.8, "Al(N(CH3)2)3*": 1.5, "Al(N(CH3)2)2(Me-amd)*": 0.34, "CHNH*": 0.25}, "change_in_solids": {"Ni(s)": 0.049}}, {"dose": "H2", "gases_given_off_less_taken_up": {"H2(g)": -0.13, "CH3CHNCH3(g)": 0.054, "HCN(g)": 0.022}, "left_after_its_purge": {"Ni*": 12, "CH3NH*": 6.5, "H*": 6.0, "Al(N(CH3)2)3*": 1.5, "CHNH*": 0.25}, "change_in_solids": {"Ni(s)": 0.034}}]}, "simulated_window_up_to_400_°C": {"rev-vdW-DF2": "none", "r²SCAN+rVV10": "none", "optB88-vdW": "none", "RPBE": "none", "agreement": "No functional has one.", "rev-vdW-DF2, if every adsorbate crowds every other": "none", "self-limited growth, without the window's other conditions": {"rev-vdW-DF2": "none", "r²SCAN+rVV10": "300 °C", "optB88-vdW": "400 °C", "RPBE": "none"}}}